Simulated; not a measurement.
{"formula": "La2NiPdSb2", "space_group": "P-6m2", "property": "relaxed structure and formation energy", "method": {"name": "r²SCAN", "program": "dft", "known_error": "On compounds other than oxides and halides in our tests, it missed measured formation enthalpies by 0.06 eV per atom and volumes by 1.6% on average. Its competing phases and elements may have used any of our builds. Put on one zero, their energies agreed within 0.13 meV per atom in nine of ten, but about one magnetic run in fifty ended in another state."}, "notes": ["A learned potential took the relaxation's first steps, and DFT finished it. No distortion of lower symmetry was looked for, except any that an order of spins or orbitals brings, so the crystal may be unstable against one.", "The values with spin–orbit coupling rest on a further run, with no atom moved. All the others leave it out.", "The hull is built from a list of measured and predicted phases of these elements, in the same method. Most of those were relaxed by a learned potential and then loosely by DFT, which in a few left the potential's cell as it was.", "In our tests the cohesive energies of 22 transition metals missed by 0.4 eV per atom on average, and a compound carries its elements' errors in proportion.", "The states at the Fermi level are averaged over about 0.1 eV.", "A label such as Sb1 counts that element's sites, in the structure's order.", "Our list of phases has no other structure of this formula, so none was compared."], "values": {"formation_energy_eV_per_atom": -1.1, "energy_above_hull_meV_per_atom": 46, "cohesive_energy_eV_per_atom": 4.72, "band_gap_eV": 0.0, "states_at_fermi_level_per_eV_per_atom": 0.26, "unenhanced_sommerfeld_coefficient_mJ_per_K2_per_mol_of_atoms": 0.61, "density_g_per_cm3": 7.67, "volume_Å3_per_atom": 24.76, "magnetic_order": "none", "formation_energy_with_spin_orbit_eV_per_atom": -1.099, "band_gap_with_spin_orbit_eV": 0.0, "states_at_fermi_level_with_spin_orbit_per_eV_per_atom": 0.26, "dimensions_of_bonding": 3, "is_polar": false, "nearest_neighbours_Å": {"Ni–Sb": 2.62, "Pd–Sb": 2.62, "La–Ni": 3.34}, "neighbours": {"La": "3 Ni at 3.34 Å, 6 Sb (3 at 3.34 and 3 at 3.36 Å) and 3 Pd at 3.36 Å", "Ni": "3 Sb at 2.62 Å and 6 La at 3.34 Å", "Pd": "3 Sb at 2.62 Å and 6 La at 3.36 Å", "Sb1": "3 Pd at 2.62 Å and 6 La at 3.36 Å", "Sb2": "3 Ni at 2.62 Å and 6 La at 3.34 Å"}, "lowest_mixture_of_other_formulas": [{"formula": "LaPdSb", "space_group": "P6_3/mmc", "share_of_atoms": 0.5, "formation_energy_eV_per_atom": -1.268, "structure_is_from": "the Materials Project"}, {"formula": "LaSb", "space_group": "Fm-3m", "share_of_atoms": 0.333, "formation_energy_eV_per_atom": -1.534, "structure_is_from": "the Materials Project"}, {"formula": "Ni", "share_of_atoms": 0.167}], "energy_above_that_mixture_meV_per_atom": 46}, "structure": {"cell": {"a": 4.53, "c": 8.361}, "sites": [["La", "2g", 0, 0, 0.2476], ["Ni", "1c", "1/3", "2/3", 0], ["Pd", "1f", "2/3", "1/3", 0.5], ["Sb", "1d", "1/3", "2/3", 0.5], ["Sb", "1e", "2/3", "1/3", 0]], "relaxed_in": "r²SCAN", "before_relaxation": {"source": "a calculated one from the Open Quantum Materials Database", "space_group": "P-6m2", "cell": {"a": 4.541, "c": 8.34}, "sites": [["La", "2g", 0, 0, 0.2476], ["Ni", "1c", "1/3", "2/3", 0], ["Pd", "1f", "2/3", "1/3", 0.5], ["Sb", "1d", "1/3", "2/3", 0.5], ["Sb", "1e", "2/3", "1/3", 0]]}}, "notes_on_the_results": {"notes": ["The formation energy is relative to double hcp La, ferromagnetic fcc Ni, fcc Pd (ferromagnetic in r²SCAN, unlike the real metal; the moments lower that metal by about 10 meV per Pd atom) and rhombohedral Sb.", "No lower state came from starting with parallel or opposed spins.", "It has no gap, as the valence and conduction bands overlap, by at least 0.58 eV.", "With spin–orbit coupling it has no gap, as the valence and conduction bands overlap by at least 0.55 eV. Without it there is none, as they overlap by at least 0.58 eV. The two overlaps come from different k-points, so a change in them needn't all be the coupling's."]}, "run_times": {"relaxation_and_ground_state": ["The learned potential PET-OMat, first guess at the structure, which DFT may not use (6 atoms): 11 s on 4 vCPUs (AMD EPYC).", "r²SCAN single point, 9 runs: from 8 s (6 atoms, 320 k-points, light settings) to 32 s (12 atoms, 192 k-points, spin-polarised, light settings) on 4 vCPUs (AMD EPYC), summing to 2.4 min.", "r²SCAN single point, 2 runs (12 atoms, spin-polarised, light settings): 17 s (256 k-points) and 19 s (160 k-points) on 16 vCPUs (AMD EPYC).", "r²SCAN relaxation (6 atoms, 320 k-points, 5 steps): 23 s on 4 vCPUs (AMD EPYC).", "r²SCAN single point with band energies, 3 runs (6 atoms, 405 k-points): from 12 s (bands at 18 k-points) to 24 s (bands at 147 k-points) on 4 vCPUs (AMD EPYC), summing to 48 s.", "r²SCAN single point with band energies (6 atoms, 405 k-points, bands at 412 k-points): 12 s on 16 vCPUs (AMD EPYC).", "r²SCAN single point with density of states (6 atoms, 196 k-points, 1,568-point k-mesh for the density of states): 16 s on 4 vCPUs (AMD EPYC).", "r²SCAN+SOC single point with density of states (6 atoms, 196 k-points, 1,568-point k-mesh for the density of states): 21 s on 16 vCPUs (AMD EPYC).", "r²SCAN+SOC single point with band energies (6 atoms, 196 k-points, bands at 9 k-points): 25 s on 4 vCPUs (AMD EPYC).", "Together these used 36 vCPU-minutes."]}}